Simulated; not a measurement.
{"formula": "CsYBe2Br8", "space_group": "R-3", "property": "effective masses", "method": {"name": "r²SCAN+rVV10 without spin–orbit coupling or phonons, as the bare bands' conductivity masses, averaged over each edge's carriers at 300 K", "program": "The DFT code and BoltzTraP2 26.3.1"}, "notes": ["A carrier's mass is the harmonic mean over directions.", "The distance to the next band is the least at one k-point, among the states within 0.1 eV of the edge.", "Values are capped at 50 mₑ. A heavier mass is only rough, and the interpolation's noise can make it far too light.", "Coordinates of k are in the reciprocal axes of the conventional cell.", "The remaining notes are on the crystal's structure and ground state.", "The gap of a halide in r²SCAN+rVV10 is typically 25 to 35% too narrow, by our tests."], "caution": "Some of these results are doubtful; see the notes after them.", "values": {"electron_mass_mₑ": 3.1, "electron_masses_by_direction_mₑ": {"in the ab plane": 2.2, "along c": 21}, "electron_density_of_states_mass_mₑ": 8.3, "effective_density_of_conduction_states_at_300_K_per_cm3": 6e+20, "conduction_bottom_at": "zone-boundary point k = (0, 0.5, 1)", "distance_to_the_next_conduction_band_eV": 0.01, "hole_mass_mₑ": 6.2, "hole_masses_by_direction_mₑ": {"in the ab plane": 4.3, "along c": "over 50"}, "hole_density_of_states_mass_mₑ": 9.9, "effective_density_of_valence_states_at_300_K_per_cm3": 7.8e+20, "valence_top_at": "near k = (0.33, 0.35, 0.26)", "distance_to_the_next_valence_band_eV": 0.0}, "structure": {"cell": {"a": 6.561, "c": 28.658}, "sites": [["Cs", "3a", 0, 0, 0], ["Y", "3b", 0, 0, 0.5], ["Be", "6c", 0, 0, 0.2509], ["Br", "6c", 0, 0, 0.3238], ["Br", "18f", -0.0077, 0.3148, 0.2236]], "relaxed_in": "r²SCAN+rVV10", "starting_structure": "a calculated one from the Alexandria database"}, "ground_state": {"method": "r²SCAN+rVV10", "program": "dft", "energy_above_hull_meV_per_atom": 30, "magnetic_order": "none"}, "notes_on_the_results": {"notes": ["Holes, whose edge lies at a point near k = (0.33, 0.35, 0.26): 4.27 mₑ in the ab plane and 70 along c, with a harmonic mean of 6.21. Their density-of-states mass, with all bands and valleys, is 9.87 mₑ. At the edge's own wavevector, the next band lies 0.37 eV lower. Among the states within 0.1 eV of the edge, that vertical distance falls to zero.", "With spin–orbit coupling the valence top is at Γ, so the holes' masses may differ from these.", "The remaining notes are on the crystal's structure and ground state.", "The crystal's relaxation moved far from the starting structure."], "on_the_method": {"known_error": "We have no test on bands as narrow as its electrons' and holes', whose masses depend strongly on the functional, and whose real carriers often hop as small polarons."}}, "run_times": {"this_property": ["r²SCAN+rVV10 single point with band energies, 5 runs (12 atoms, 32 k-points): from 7 s (bands at 266 k-points) to 17 s (bands at 320 k-points) on 16 vCPUs, summing to 62 s.", "r²SCAN+rVV10 single point with band energies (12 atoms, 32 k-points, bands at 1 k-point): 11 s on 4 vCPUs (Intel Xeon).", "BoltzTraP2, band interpolation and Boltzmann transport (12 atoms, 6 bands, 527 irreducible k-points): 7 s on 4 vCPUs (AMD EPYC).", "Together these used 18 vCPU-minutes."]}}